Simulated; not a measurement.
{"formula": "BiAlO3", "space_group": "I4/mcm", "property": "relaxed structure and formation energy", "method": {"name": "r²SCAN", "program": "dft", "known_error": "On oxides and halides in our tests, it missed measured formation enthalpies by 0.07 eV per atom and volumes by 1% on average. Its competing phases and elements may have used any of our builds. Put on one zero, their energies agreed within 0.13 meV per atom in nine of ten, but about one magnetic run in fifty ended in another state."}, "notes": ["A learned potential took the relaxation's first steps, and DFT finished it. No distortion of lower symmetry was looked for, except any that an order of spins or orbitals brings, so the crystal may be unstable against one.", "The values with spin–orbit coupling rest on a further run, with no atom moved. All the others leave it out. In our tests on four compounds of Pb, formation energies lay 0.12 eV per atom below measured enthalpies on average without the coupling, and 0.03 below with it.", "The hull is built from a list of measured and predicted phases of these elements, in the same method. Most of those were relaxed by a learned potential and then loosely by DFT, which in a few left the potential's cell as it was.", "Without spin–orbit coupling, which lowers free atoms of Tl, Pb, Bi and Po, the cohesive energy is too high.", "A label such as O1 counts that element's sites, in the structure's order.", "The formation energy is relative to rhombohedral Bi, fcc Al and O₂ molecules.", "With spin–orbit coupling a gap in r²SCAN is usually too narrow, so it needn't be nearer the real one than the gap without."], "structure": {"cell": {"a": 5.301, "c": 7.617}, "sites": [["Bi", "4b", 0, 0.5, 0.25], ["Al", "4c", 0, 0, 0], ["O", "4a", 0, 0, 0.25], ["O", "8h", 0.2045, 0.7045, 0]], "relaxed_in": "r²SCAN", "before_relaxation": {"source": "a calculated one from the Open Quantum Materials Database", "space_group": "I4/mcm", "cell": {"a": 5.31, "c": 7.616}, "sites": [["Bi", "4b", 0, 0.5, 0.25], ["Al", "4c", 0, 0, 0], ["O", "4a", 0, 0, 0.25], ["O", "8h", 0.2046, 0.7046, 0]]}}, "values": {"formation_energy_eV_per_atom": -2.224, "energy_above_hull_meV_per_atom": 93, "cohesive_energy_eV_per_atom": 5.1, "band_gap_eV": 2.05, "gap_is_direct": false, "least_direct_gap_eV": 2.18, "density_g_per_cm3": 8.81, "volume_Å3_per_atom": 10.7, "magnetic_order": "none", "formation_energy_with_spin_orbit_eV_per_atom": -2.122, "band_gap_with_spin_orbit_eV": 1.61, "least_direct_gap_with_spin_orbit_eV": 1.72, "dimensions_of_bonding": 3, "is_polar": false, "nearest_neighbours_Å": {"Al–O": 1.9, "Bi–O": 2.44}, "neighbours": {"Bi": "12 O (4 at 2.44, 4 at 2.65 and 4 at 2.92 Å)", "Al": "6 O (2 at 1.90 and 4 at 1.91 Å) [AlO₆ octahedron]", "O1": "2 Al at 1.90 Å (180° apart) and 4 Bi at 2.65 Å", "O2": "2 Al at 1.91 Å (159° apart) and 4 Bi (2 at 2.44 and 2 at 2.92 Å)"}, "shortest_distances_of_other_pairs_Å": {"Bi–Al": 3.26, "Bi–Bi": 3.75, "Al–Al": 3.75}, "lowest_mixture_of_other_formulas": [{"formula": "Bi2Al4O9", "space_group": "Pbam", "share_of_atoms": 0.75, "formation_energy_eV_per_atom": -2.661, "structure_is_from": "the Materials Project"}, {"formula": "Bi2O3", "space_group": "P2_1/c", "share_of_atoms": 0.25, "formation_energy_eV_per_atom": -1.284, "structure_is_from": "the Materials Project"}], "energy_above_that_mixture_meV_per_atom": 93}, "measured": ["Measured on BiAlO3 (perovskite, R3c): density 8.201 g/cm³ (from unit-cell volume)."], "notes_on_the_results": {"notes": ["Through its 12 O, Bi shares faces with 6 Bi and 8 Al, and corners with 12 Bi. Through its 6 O, Al shares faces with 8 Bi, and corners with 6 Al (Al–O–Al 159 to 180°).", "Another structure of this formula, one built by analogy with a form of BiGaO₃, in space group Pcca, lies 46 meV per atom below the crystal. That structure has a formation energy of −2.271 eV per atom and 13.3 Å³ per atom, and is listed with 20 atoms in its primitive cell. On its own mesh of k-points, that structure's gap is 2.8 eV in r²SCAN.", "Another structure of this formula, a measured one (COD 4002369) in space group R3c, lies 39 meV per atom below the crystal.", "No moments survive from a start with parallel spins.", "The band gap is indirect, from a point near k = (0, 0, 0.68) to the zone-boundary point k = (0.5, 0.5, 0). The least direct gap lies at a point near k = (0.5, 0.5, 0.05). Here k is in the reciprocal axes of the conventional cell.", "Without spin–orbit coupling, a wide gap in r²SCAN of an oxide of Bi is typically within about 10% of the measured edge of absorption."]}, "run_times": {"relaxation_and_ground_state": ["The learned potential PET-MAD, first guess at the structure, which DFT may not use (10 atoms): 11 s on 4 vCPUs (AMD EPYC).", "r²SCAN single point, 3 runs (10 atoms): from 5 s (75 k-points) to 8 s (7×7×7 k-mesh) on 4 vCPUs (AMD EPYC), summing to 20 s.", "r²SCAN relaxation (10 atoms, 5×5×5 k-mesh, 5 steps): 7 s on 4 vCPUs (AMD EPYC).", "r²SCAN single point with band energies, 4 runs (10 atoms, 72 k-points): from 4 s (bands at 7 k-points) to 8 s (bands at 61 k-points) on 4 vCPUs (AMD EPYC), summing to 24 s.", "r²SCAN+SOC single point with band energies (10 atoms, 75 k-points, bands at 11 k-points): 8 s on 4 vCPUs (AMD EPYC).", "r²SCAN+SOC single point with band energies (10 atoms, 75 k-points, with a search for the band edges over many further k-points): 10 s on 16 vCPUs (AMD EPYC).", "Together these used 7.3 vCPU-minutes."]}}